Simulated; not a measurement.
{"material": "amorphous Ta₁O₂.₁₄N₀.₂₄ on Ga₂AsSb", "family": "amorphous insulators on silicon, germanium and other cubic channels", "design": {"channel": "Ga2AsSb", "host": "Ta", "guest": null, "share": 0.3, "nitrogen": 0.1}, "what": "one periodic stack of amorphous Ta₁O₂.₁₄N₀.₂₄ and Ga₂AsSb(001), with two interfaces", "formula": "Ga48Ta41As20N11O98Sb20", "method": "A stack is periodic, with two abrupt interfaces on Ga₂AsSb(001), and has no native oxide, interlayer, hydrogen or fixed charge. Both of the channel's faces end in Ga. The insulator has just enough extra anions to take the electrons of the faces' cut bonds. The channel is an unstrained, ordered cell of eight atoms, and not a random alloy. The insulator was melted and quenched between the faces by the learned potential PET-MAD, with every mass set to 25 u, under restraints that keep the channel whole, its back bonds free of anions, the anions apart and the film unpolarised. Then r²SCAN relaxed it for up to about eight steps at one k-point, with the channel's inner planes held, and lined up the two sides by the potentials at their atoms. The insulator's edges are medians over 6 cells of the glass alone, which PET-MAD quenched and r²SCAN relaxed. They are from PBE0 with 1/ε∞ of exact exchange, in one snapshot of PET-MAD's zero-point and 300 K vibrations. The channel's edges are HSE06's at r²SCAN's lattice, with the valence edge raised as spin–orbit coupling raises r²SCAN's. The code is our DFT code, but for the channel's lattice and spin–orbit shift and the glass's ε∞, which are VASP's.", "check_against_measurements": {"summary": "This method failed its check, against internal photoemission from one group on 12 channels and photoemission from seven groups on silicon. Between channels, a change in the insulator's conduction edge over the channel's valence edge was 0.68 eV off (root mean square), where 0.5 was allowed and predicting no change gives 0.70. A change of insulator was 0.69 eV off for electrons, against 0.64, and 0.87 for holes, against 0.92. Without silica, both were about twice as far off as predicting no change. Against internal photoemission, the conduction edges of insulators other than silica lay 0.5 eV too low on silicon, on average, and 0.5 eV too high on germanium. Barriers for holes were 0.7 eV too high on average, and Al₂O₃'s and HfO₂'s on silicon 0.9 to 2.3 eV too high. Nine of the alloy channels weren't compared, SiGe among them. The channel's gap, which the barrier for electrons subtracts, is unchecked, as are the density, the permittivity and the bonds.", "properties": {}}, "caveats": ["The potential feels no long-range field, and it sets where the ions near the interface end up, and so the interface's dipole. Melting eight pairs again in r²SCAN moved their mean barriers by up to 0.7 eV, and the standard errors leave that out.", "A stack has a gap if r²SCAN gives it over 0.3 eV at its one k-point. The others are averaged in, and the mean is unsound if they are the majority.", "By our own rule, a cell is partly crystallised if its cations' strongest Bragg peak is over half a perfect crystal's. Glassy ones have 0.15 to 0.4 of it, and some lie between.", "The hybrid's gaps of these glasses can miss those of real films by about 2 eV either way. Silica's is 9.9 eV against a measured 8.9 (Afanas'ev and Stesmans, 2000)."], "this_stack": {"electron_barrier_ev": 1.323, "hole_barrier_ev": 3.055, "r2scan_gap_at_one_k_point_ev": 1.287}, "mean_of_all_stacks": {"electron_barrier_ev": 1.394, "hole_barrier_ev": 2.983, "percent_with_a_gap": 100.0}, "partly_crystallised": false, "strongest_bragg_peak_of_the_cations": 0.271, "mean_atom_of_the_channel_faces": {"bonds_to_insulator_anions": 2.0, "bonds_to_insulator_cations": 0.0, "bonds_along_the_face": 0.0, "share_with_under_four_bonds": 0.062}, "largest_force_left_ev_angstrom": 0.053, "quench_ps": 13.8, "structure_from_learned_potential": {"lattice_angstrom": [[11.814, 0.0, 0.0], [0.0, 11.814, 0.0], [0.0, 0.0, 33.982]], "sites_fractional": [["Ga", 0.9696, 0.9588, 0.4341], ["Ga", 0.2635, 0.2813, 0.4325], ["Ga", 0.9827, 0.4753, 0.4358], ["Ga", 0.2848, 0.7857, 0.4407], ["Ga", 0.5049, 0.9603, 0.4284], ["Ga", 0.766, 0.3027, 0.4369], ["Ga", 0.4749, 0.4652, 0.4328], ["Ga", 0.8003, 0.7426, 0.4416], ["As", 0.1231, 0.3764, 0.3914], ["Sb", 0.3775, 0.1204, 0.3934], ["As", 0.13, 0.8747, 0.3945], ["Sb", 0.376, 0.6301, 0.394], ["As", 0.6235, 0.3785, 0.3901], ["Sb", 0.8686, 0.1299, 0.3965], ["As", 0.6434, 0.8562, 0.3919], ["Sb", 0.8863, 0.6193, 0.3875], ["Ga", 0.0057, 0.2448, 0.3496], ["Ga", 0.24, 0.0016, 0.3491], ["Ga", 0.019, 0.7535, 0.348], ["Ga", 0.2403, 0.5062, 0.3492], ["Ga", 0.5096, 0.2459, 0.3486], ["Ga", 0.741, 0.0028, 0.3499], ["Ga", 0.5124, 0.7486, 0.3487], ["Ga", 0.7376, 0.5014, 0.3472], ["As", 0.125, 0.125, 0.3042], ["Sb", 0.375, 0.375, 0.3042], ["As", 0.125, 0.625, 0.3042], ["Sb", 0.375, 0.875, 0.3042], ["As", 0.625, 0.125, 0.3042], ["Sb", 0.875, 0.375, 0.3042], ["As", 0.625, 0.625, 0.3042], ["Sb", 0.875, 0.875, 0.3042], ["Ga", 0.0087, 0.0, 0.2607], ["Ga", 0.2413, 0.25, 0.2607], ["Ga", 0.0087, 0.5, 0.2607], ["Ga", 0.2413, 0.75, 0.2607], ["Ga", 0.5087, 0.0, 0.2607], ["Ga", 0.7413, 0.25, 0.2607], ["Ga", 0.5087, 0.5, 0.2607], ["Ga", 0.7413, 0.75, 0.2607], ["As", 0.125, 0.375, 0.2173], ["Sb", 0.375, 0.125, 0.2173], ["As", 0.125, 0.875, 0.2173], ["Sb", 0.375, 0.625, 0.2173], ["As", 0.625, 0.375, 0.2173], ["Sb", 0.875, 0.125, 0.2173], ["As", 0.625, 0.875, 0.2173], ["Sb", 0.875, 0.625, 0.2173], ["Ga", 0.0087, 0.25, 0.1738], ["Ga", 0.2413, 0.0, 0.1738], ["Ga", 0.0087, 0.75, 0.1738], ["Ga", 0.2413, 0.5, 0.1738], ["Ga", 0.5087, 0.25, 0.1738], ["Ga", 0.7413, 0.0, 0.1738], ["Ga", 0.5087, 0.75, 0.1738], ["Ga", 0.7413, 0.5, 0.1738], ["As", 0.125, 0.125, 0.1304], ["Sb", 0.375, 0.375, 0.1304], ["As", 0.125, 0.625, 0.1304], ["Sb", 0.375, 0.875, 0.1304], ["As", 0.625, 0.125, 0.1304], ["Sb", 0.875, 0.375, 0.1304], ["As", 0.625, 0.625, 0.1304], ["Sb", 0.875, 0.875, 0.1304], ["Ga", 0.0, 0.0113, 0.0852], ["Ga", 0.2388, 0.2481, 0.0889], ["Ga", 0.9995, 0.5145, 0.0869], ["Ga", 0.2327, 0.7495, 0.0851], ["Ga", 0.5068, 0.0074, 0.09], ["Ga", 0.7348, 0.2518, 0.086], ["Ga", 0.5027, 0.51, 0.0872], ["Ga", 0.7412, 0.7478, 0.086], ["As", 0.1123, 0.3728, 0.052], ["Sb", 0.3775, 0.1286, 0.0453], ["As", 0.1104, 0.8802, 0.0431], ["Sb", 0.3574, 0.6159, 0.0393], ["As", 0.6177, 0.3861, 0.046], ["Sb", 0.8581, 0.1278, 0.0381], ["As", 0.6159, 0.8816, 0.0487], ["Sb", 0.8767, 0.6407, 0.0372], ["Ga", 0.9781, 0.2873, 0.0042], ["Ga", 0.2548, 0.9817, 0.0067], ["Ga", 0.9594, 0.8164, 0.9929], ["Ga", 0.2207, 0.4627, 0.0004], ["Ga", 0.4632, 0.2989, 0.0047], ["Ga", 0.7252, 0.9801, 0.997], ["Ga", 0.472, 0.7874, 0.0102], ["Ga", 0.7567, 0.4845, 0.001], ["Ta", 0.8968, 0.0031, 0.8217], ["Ta", 0.0681, 0.831, 0.8928], ["Ta", 0.9016, 0.7607, 0.5729], ["O", 0.9142, 0.7675, 0.8804], ["Ta", 0.4143, 0.754, 0.5783], ["N", 0.0808, 0.2893, 0.9596], ["O", 0.8532, 0.3764, 0.7661], ["O", 0.3888, 0.8588, 0.7323], ["O", 0.4333, 0.3033, 0.8509], ["O", 0.4254, 0.2404, 0.598], ["O", 0.9152, 0.2542, 0.6915], ["O", 0.5298, 0.7664, 0.9603], ["Ta", 0.0364, 0.2998, 0.5686], ["O", 0.1966, 0.3052, 0.5595], ["O", 0.4153, 0.511, 0.6983], ["O", 0.8753, 0.8627, 0.4592], ["O", 0.5614, 0.2776, 0.963], ["Ta", 0.8572, 0.5121, 0.8002], ["O", 0.8283, 0.097, 0.7782], ["Ta", 0.3369, 0.1781, 0.8622], ["O", 0.9177, 0.6264, 0.7681], ["O", 0.3281, 0.8174, 0.814], ["N", 0.1474, 0.6422, 0.7879], ["O", 0.5429, 0.7529, 0.8344], ["O", 0.5971, 0.1655, 0.6476], ["Ta", 0.1741, 0.5206, 0.7455], ["N", 0.4959, 0.6495, 0.5507], ["O", 0.4707, 0.8983, 0.8904], ["O", 0.8041, 0.6721, 0.6898], ["Ta", 0.4512, 0.8948, 0.8329], ["O", 0.9463, 0.3961, 0.5411], ["O", 0.7549, 0.0246, 0.6068], ["O", 0.936, 0.9297, 0.5729], ["Ta", 0.539, 0.5019, 0.5326], ["Ta", 0.3758, 0.8256, 0.9263], ["O", 0.4058, 0.8742, 0.4613], ["O", 0.7761, 0.951, 0.8433], ["O", 0.9063, 0.1526, 0.8499], ["O", 0.0237, 0.9527, 0.8612], ["O", 0.7403, 0.3391, 0.6289], ["O", 0.3785, 0.0401, 0.8399], ["O", 0.3106, 0.4578, 0.6243], ["O", 0.0508, 0.5437, 0.7117], ["Ta", 0.9655, 0.6331, 0.6724], ["O", 0.2564, 0.6402, 0.721], ["O", 0.5465, 0.0246, 0.4782], ["O", 0.3164, 0.3387, 0.9779], ["O", 0.0401, 0.3601, 0.6211], ["O", 0.5085, 0.3278, 0.7404], ["N", 0.859, 0.4091, 0.4628], ["O", 0.7854, 0.6398, 0.4827], ["O", 0.5763, 0.0025, 0.5504], ["O", 0.9295, 0.7279, 0.6247], ["O", 0.3772, 0.6536, 0.6256], ["O", 0.2066, 0.0823, 0.9685], ["O", 0.52, 0.3543, 0.6624], ["Ta", 0.534, 0.9217, 0.7336], ["O", 0.8339, 0.8905, 0.9786], ["O", 0.6074, 0.8396, 0.6902], ["O", 0.5156, 0.5001, 0.8966], ["Ta", 0.6487, 0.9222, 0.5882], ["Ta", 0.2264, 0.5839, 0.6067], ["O", 0.619, 0.565, 0.7405], ["O", 0.1542, 0.5333, 0.5589], ["N", 0.4088, 0.1497, 0.9143], ["O", 0.278, 0.0976, 0.5429], ["Ta", 0.8146, 0.261, 0.8719], ["O", 0.0356, 0.0304, 0.4759], ["Ta", 0.5638, 0.1575, 0.9291], ["Ta", 0.1413, 0.1074, 0.5043], ["O", 0.8918, 0.552, 0.919], ["O", 0.9481, 0.8692, 0.7891], ["O", 0.8942, 0.4901, 0.6597], ["Ta", 0.8255, 0.6418, 0.878], ["Ta", 0.0054, 0.4404, 0.9338], ["O", 0.3226, 0.4624, 0.7716], ["O", 0.1115, 0.6168, 0.6409], ["O", 0.545, 0.449, 0.5971], ["O", 0.7793, 0.0856, 0.5273], ["O", 0.3554, 0.8774, 0.982], ["Ta", 0.3929, 0.9992, 0.5072], ["Ta", 0.2194, 0.2237, 0.9468], ["O", 0.7437, 0.8088, 0.5687], ["Ta", 0.5722, 0.2153, 0.7024], ["O", 0.1639, 0.8418, 0.755], ["O", 0.7155, 0.2213, 0.7209], ["Ta", 0.894, 0.3355, 0.6458], ["O", 0.0376, 0.8195, 0.946], ["O", 0.3841, 0.8818, 0.5434], ["Ta", 0.4371, 0.4618, 0.8515], ["Ta", 0.5689, 0.6275, 0.9306], ["O", 0.0891, 0.4523, 0.8872], ["Ta", 0.5941, 0.2877, 0.612], ["O", 0.4382, 0.6584, 0.7692], ["O", 0.8802, 0.6148, 0.5543], ["O", 0.6993, 0.4664, 0.5326], ["N", 0.5195, 0.0718, 0.7191], ["O", 0.8981, 0.3166, 0.9121], ["Ta", 0.3505, 0.2548, 0.5521], ["O", 0.645, 0.7716, 0.7567], ["Ta", 0.6557, 0.6872, 0.7018], ["O", 0.6285, 0.2354, 0.5599], ["Ta", 0.4644, 0.4781, 0.749], ["O", 0.6728, 0.2376, 0.4755], ["Ta", 0.2971, 0.7493, 0.7607], ["O", 0.2243, 0.7077, 0.4845], ["O", 0.099, 0.4312, 0.7978], ["N", 0.2929, 0.5224, 0.8522], ["O", 0.5312, 0.5017, 0.8076], ["Ta", 0.8371, 0.5097, 0.5087], ["O", 0.5347, 0.5208, 0.4794], ["N", 0.0241, 0.1962, 0.766], ["O", 0.2013, 0.2128, 0.8912], ["O", 0.5385, 0.9442, 0.7905], ["O", 0.0383, 0.7622, 0.5396], ["N", 0.0261, 0.1442, 0.5462], ["O", 0.256, 0.0053, 0.4797], ["O", 0.1235, 0.6948, 0.8695], ["O", 0.1117, 0.5171, 0.9663], ["Ta", 0.6017, 0.6618, 0.7955], ["Ta", 0.026, 0.7574, 0.7622], ["Ta", 0.8744, 0.2265, 0.748], ["O", 0.0235, 0.5627, 0.4857], ["O", 0.371, 0.3698, 0.4523], ["O", 0.4165, 0.3945, 0.5359], ["O", 0.2519, 0.7152, 0.5719], ["O", 0.9515, 0.5541, 0.8416], ["N", 0.6867, 0.6824, 0.9016], ["Ta", 0.1462, 0.2856, 0.7783], ["O", 0.5229, 0.8437, 0.6096], ["O", 0.6429, 0.5437, 0.969], ["Ta", 0.4627, 0.5034, 0.6442], ["O", 0.2331, 0.8637, 0.9066], ["O", 0.8878, 0.4069, 0.9836], ["Ta", 0.8845, 0.0767, 0.5682], ["O", 0.9026, 0.2139, 0.6016], ["O", 0.5817, 0.6108, 0.6607], ["Ta", 0.1386, 0.5543, 0.8433], ["O", 0.3936, 0.6759, 0.9158], ["O", 0.18, 0.2365, 0.4777], ["O", 0.1822, 0.3556, 0.7304], ["O", 0.2485, 0.2152, 0.8129], ["Ta", 0.1215, 0.6451, 0.5185], ["O", 0.797, 0.3815, 0.8391], ["O", 0.9974, 0.758, 0.7077], ["O", 0.4528, 0.1653, 0.5166], ["N", 0.7402, 0.6086, 0.8224], ["O", 0.6239, 0.0411, 0.96], ["Ta", 0.6261, 0.1405, 0.5134], ["O", 0.67, 0.2023, 0.8892]]}, "structure_after_r2scan": {"lattice_angstrom": [[11.814, 0.0, 0.0], [0.0, 11.814, 0.0], [0.0, 0.0, 33.982]], "sites_fractional": [["Ga", 0.9713, 0.9558, 0.4306], ["Ga", 0.275, 0.2744, 0.4316], ["Ga", 0.9941, 0.4631, 0.4342], ["Ga", 0.2836, 0.7833, 0.4384], ["Ga", 0.516, 0.9524, 0.4254], ["Ga", 0.7738, 0.2904, 0.4355], ["Ga", 0.4823, 0.4651, 0.4305], ["Ga", 0.8257, 0.7289, 0.4452], ["As", 0.13, 0.3665, 0.3907], ["Sb", 0.3855, 0.1142, 0.3936], ["As", 0.1317, 0.8708, 0.393], ["Sb", 0.3805, 0.6294, 0.3929], ["As", 0.6289, 0.3733, 0.3899], ["Sb", 0.8694, 0.1233, 0.3936], ["As", 0.6521, 0.8494, 0.3892], ["Sb", 0.8936, 0.6107, 0.3876], ["Ga", 0.0063, 0.2426, 0.3485], ["Ga", 0.2417, 0.0019, 0.3488], ["Ga", 0.018, 0.7519, 0.3473], ["Ga", 0.2419, 0.5054, 0.3492], ["Ga", 0.5108, 0.2453, 0.3481], ["Ga", 0.7381, 0.0008, 0.348], ["Ga", 0.5133, 0.7493, 0.3474], ["Ga", 0.738, 0.5008, 0.3472], ["As", 0.125, 0.125, 0.3042], ["Sb", 0.375, 0.375, 0.3042], ["As", 0.125, 0.625, 0.3042], ["Sb", 0.375, 0.875, 0.3042], ["As", 0.625, 0.125, 0.3042], ["Sb", 0.875, 0.375, 0.3042], ["As", 0.625, 0.625, 0.3042], ["Sb", 0.875, 0.875, 0.3042], ["Ga", 0.0087, 0.0, 0.2607], ["Ga", 0.2413, 0.25, 0.2607], ["Ga", 0.0087, 0.5, 0.2607], ["Ga", 0.2413, 0.75, 0.2607], ["Ga", 0.5087, 0.0, 0.2607], ["Ga", 0.7413, 0.25, 0.2607], ["Ga", 0.5087, 0.5, 0.2607], ["Ga", 0.7413, 0.75, 0.2607], ["As", 0.125, 0.375, 0.2173], ["Sb", 0.375, 0.125, 0.2173], ["As", 0.125, 0.875, 0.2173], ["Sb", 0.375, 0.625, 0.2173], ["As", 0.625, 0.375, 0.2173], ["Sb", 0.875, 0.125, 0.2173], ["As", 0.625, 0.875, 0.2173], ["Sb", 0.875, 0.625, 0.2173], ["Ga", 0.0087, 0.25, 0.1738], ["Ga", 0.2413, 0.0, 0.1738], ["Ga", 0.0087, 0.75, 0.1738], ["Ga", 0.2413, 0.5, 0.1738], ["Ga", 0.5087, 0.25, 0.1738], ["Ga", 0.7413, 0.0, 0.1738], ["Ga", 0.5087, 0.75, 0.1738], ["Ga", 0.7413, 0.5, 0.1738], ["As", 0.125, 0.125, 0.1304], ["Sb", 0.375, 0.375, 0.1304], ["As", 0.125, 0.625, 0.1304], ["Sb", 0.375, 0.875, 0.1304], ["As", 0.625, 0.125, 0.1304], ["Sb", 0.875, 0.375, 0.1304], ["As", 0.625, 0.625, 0.1304], ["Sb", 0.875, 0.875, 0.1304], ["Ga", 0.0037, 0.0082, 0.0852], ["Ga", 0.2412, 0.2454, 0.0888], ["Ga", 0.0019, 0.5127, 0.0868], ["Ga", 0.236, 0.7463, 0.0847], ["Ga", 0.511, 0.0035, 0.0896], ["Ga", 0.7367, 0.2491, 0.0862], ["Ga", 0.505, 0.5077, 0.0867], ["Ga", 0.7446, 0.744, 0.0861], ["As", 0.1155, 0.371, 0.0511], ["Sb", 0.3805, 0.1247, 0.0449], ["As", 0.1154, 0.8767, 0.0419], ["Sb", 0.3622, 0.6142, 0.0373], ["As", 0.6212, 0.3825, 0.045], ["Sb", 0.8617, 0.1249, 0.0382], ["As", 0.6216, 0.8771, 0.0479], ["Sb", 0.8806, 0.6378, 0.0362], ["Ga", 0.9806, 0.2839, 0.0043], ["Ga", 0.2629, 0.9758, 0.0054], ["Ga", 0.969, 0.8106, 0.9913], ["Ga", 0.227, 0.4593, 0.9996], ["Ga", 0.4682, 0.2917, 0.0037], ["Ga", 0.7381, 0.9727, 0.9977], ["Ga", 0.481, 0.7831, 0.0078], ["Ga", 0.7625, 0.4797, 0.0002], ["Ta", 0.9104, 0.9853, 0.8175], ["Ta", 0.0789, 0.8174, 0.8906], ["Ta", 0.9183, 0.7377, 0.5712], ["O", 0.9256, 0.7523, 0.8773], ["Ta", 0.4295, 0.7328, 0.5768], ["N", 0.0818, 0.2803, 0.959], ["O", 0.8665, 0.3585, 0.7633], ["O", 0.4034, 0.8388, 0.7284], ["O", 0.4488, 0.2874, 0.8511], ["O", 0.443, 0.2195, 0.5948], ["O", 0.9366, 0.2329, 0.6899], ["O", 0.5415, 0.7623, 0.9579], ["Ta", 0.0528, 0.2784, 0.5672], ["O", 0.2137, 0.2806, 0.5604], ["O", 0.4313, 0.489, 0.6957], ["O", 0.8867, 0.8589, 0.4598], ["O", 0.5602, 0.2692, 0.9608], ["Ta", 0.8677, 0.4943, 0.7982], ["O", 0.8441, 0.0736, 0.7725], ["Ta", 0.3519, 0.1611, 0.8618], ["O", 0.9304, 0.6084, 0.7655], ["O", 0.3375, 0.7986, 0.8104], ["N", 0.1613, 0.6257, 0.7853], ["O", 0.5498, 0.7342, 0.8309], ["O", 0.6136, 0.1452, 0.6449], ["Ta", 0.1878, 0.5014, 0.7441], ["N", 0.5123, 0.6292, 0.5494], ["O", 0.4821, 0.88, 0.8864], ["O", 0.8176, 0.6513, 0.6865], ["Ta", 0.4585, 0.8799, 0.8298], ["O", 0.9632, 0.3715, 0.5378], ["O", 0.776, 0.0028, 0.6057], ["O", 0.9527, 0.9069, 0.5693], ["Ta", 0.5543, 0.482, 0.5304], ["Ta", 0.3864, 0.8166, 0.9246], ["O", 0.4106, 0.8683, 0.4566], ["O", 0.7897, 0.9265, 0.8367], ["O", 0.9101, 0.1339, 0.846], ["O", 0.0356, 0.9373, 0.8578], ["O", 0.7592, 0.3172, 0.625], ["O", 0.3829, 0.0216, 0.8365], ["O", 0.3283, 0.4356, 0.6213], ["O", 0.0658, 0.5258, 0.7099], ["Ta", 0.9806, 0.6132, 0.67], ["O", 0.2718, 0.6172, 0.719], ["O", 0.5606, 0.001, 0.4768], ["O", 0.3188, 0.3319, 0.976], ["O", 0.0535, 0.3449, 0.6189], ["O", 0.5236, 0.3075, 0.7375], ["N", 0.8685, 0.3973, 0.4608], ["O", 0.8091, 0.6274, 0.4861], ["O", 0.6063, 0.974, 0.5486], ["O", 0.9475, 0.7112, 0.6234], ["O", 0.3906, 0.6316, 0.623], ["O", 0.2135, 0.0756, 0.9667], ["O", 0.5369, 0.3338, 0.6596], ["Ta", 0.5489, 0.9003, 0.7313], ["O", 0.8455, 0.8867, 0.9765], ["O", 0.6232, 0.8202, 0.6873], ["O", 0.5263, 0.4927, 0.8944], ["Ta", 0.668, 0.8982, 0.589], ["Ta", 0.2403, 0.5608, 0.6042], ["O", 0.632, 0.5459, 0.7377], ["O", 0.172, 0.509, 0.5565], ["N", 0.43, 0.1207, 0.91], ["O", 0.2938, 0.0777, 0.5392], ["Ta", 0.8262, 0.2462, 0.8697], ["O", 0.0439, 0.045, 0.4667], ["Ta", 0.5789, 0.1456, 0.929], ["Ta", 0.1532, 0.0899, 0.5006], ["O", 0.8966, 0.538, 0.9158], ["O", 0.9674, 0.8523, 0.785], ["O", 0.9088, 0.4695, 0.6583], ["Ta", 0.8342, 0.6288, 0.8751], ["Ta", 0.0109, 0.4298, 0.9328], ["O", 0.3374, 0.4407, 0.7691], ["O", 0.1246, 0.5943, 0.6387], ["O", 0.5618, 0.4275, 0.5945], ["O", 0.8007, 0.0661, 0.5248], ["O", 0.3639, 0.8728, 0.9796], ["Ta", 0.4001, 0.9768, 0.5045], ["Ta", 0.2215, 0.2187, 0.9469], ["O", 0.7597, 0.7825, 0.5691], ["Ta", 0.5885, 0.1956, 0.6996], ["O", 0.1777, 0.8208, 0.748], ["O", 0.7322, 0.2038, 0.7171], ["Ta", 0.9109, 0.3148, 0.6442], ["O", 0.0459, 0.8089, 0.9435], ["O", 0.4049, 0.862, 0.5406], ["Ta", 0.4512, 0.4457, 0.85], ["Ta", 0.5776, 0.621, 0.9288], ["O", 0.0994, 0.4416, 0.8864], ["Ta", 0.6113, 0.2666, 0.609], ["O", 0.4508, 0.6377, 0.7658], ["O", 0.9033, 0.5882, 0.5554], ["O", 0.7147, 0.4454, 0.5306], ["N", 0.538, 0.0507, 0.716], ["O", 0.913, 0.3033, 0.9085], ["Ta", 0.3665, 0.2332, 0.5493], ["O", 0.6565, 0.7528, 0.7537], ["Ta", 0.6696, 0.6671, 0.6989], ["O", 0.6446, 0.2096, 0.5578], ["Ta", 0.4792, 0.457, 0.7469], ["O", 0.6861, 0.2141, 0.4735], ["Ta", 0.3089, 0.7317, 0.7577], ["O", 0.2365, 0.6938, 0.4814], ["O", 0.115, 0.4144, 0.7971], ["N", 0.305, 0.5043, 0.8493], ["O", 0.5435, 0.4831, 0.8052], ["Ta", 0.8543, 0.4888, 0.5088], ["O", 0.5495, 0.5089, 0.4779], ["N", 0.0383, 0.1809, 0.7664], ["O", 0.2211, 0.2082, 0.8909], ["O", 0.5504, 0.9269, 0.788], ["O", 0.0519, 0.7402, 0.5364], ["N", 0.0432, 0.1225, 0.5441], ["O", 0.2498, 0.9657, 0.4822], ["O", 0.1355, 0.6805, 0.867], ["O", 0.1173, 0.508, 0.9643], ["Ta", 0.6109, 0.6445, 0.7929], ["Ta", 0.0399, 0.7366, 0.7589], ["Ta", 0.8914, 0.2085, 0.7456], ["O", 0.0411, 0.5435, 0.484], ["O", 0.3724, 0.3764, 0.4493], ["O", 0.4344, 0.3719, 0.5323], ["O", 0.2674, 0.6912, 0.5682], ["O", 0.9622, 0.5378, 0.839], ["N", 0.6954, 0.6713, 0.8982], ["Ta", 0.1631, 0.2693, 0.7776], ["O", 0.5346, 0.8241, 0.6077], ["O", 0.6496, 0.5361, 0.9669], ["Ta", 0.4779, 0.4819, 0.6418], ["O", 0.2434, 0.8509, 0.9038], ["O", 0.8916, 0.4001, 0.9807], ["Ta", 0.9019, 0.0541, 0.5666], ["O", 0.9261, 0.1913, 0.6004], ["O", 0.5949, 0.5921, 0.6574], ["Ta", 0.1506, 0.5381, 0.8427], ["O", 0.402, 0.6656, 0.9158], ["O", 0.2096, 0.221, 0.4788], ["O", 0.1944, 0.3369, 0.729], ["O", 0.2667, 0.2001, 0.8112], ["Ta", 0.1407, 0.6258, 0.5165], ["O", 0.8066, 0.3656, 0.8362], ["O", 0.009, 0.7401, 0.7042], ["O", 0.47, 0.1398, 0.5152], ["N", 0.7507, 0.5918, 0.8194], ["O", 0.6369, 0.0325, 0.9607], ["Ta", 0.6436, 0.1136, 0.5111], ["O", 0.6853, 0.1904, 0.8894]]}, "definitions": "The barrier for holes is the channel's valence edge less the insulator's, and that for electrons is the insulator's conduction edge less the channel's. By our own rule, the glass's valence edge passes over one filled level for every 20 anions, which in oxides usually puts it 0.2 to 0.7 eV under the highest, and with nitrogen can put it further. Its conduction edge passes over up to as many empty levels that are spread over fewer than ten atoms.", "run_times": ["r²SCAN and HSE06 on the channel's crystal in our DFT code (8 atoms): 91 s on 16 vCPUs (AMD EPYC).", "melt, quench and vibrations of the glass with PET-MAD, 6 runs (98 atoms): 808 to 2,066 s each on 4 vCPUs (AMD EPYC, Intel Xeon).", "r²SCAN relaxation of the glass in our DFT code, 6 runs (98 atoms): 106 to 384 s each on 16 vCPUs (AMD EPYC).", "levels of the glass in our DFT code, once with HSE06 and twice with dielectric-dependent PBE0, 6 runs (98 atoms): 179 to 394 s each on 16 vCPUs (AMD EPYC).", "melt and quench of the insulator on the channel with PET-MAD, 10 runs (238 atoms): 737 to 4,923 s each on 16 vCPUs (AMD EPYC, Intel Xeon).", "r²SCAN relaxation of the stack in our DFT code, 10 runs (238 atoms): 312 to 1,064 s each on 16 vCPUs (AMD EPYC, Intel Xeon)."]}